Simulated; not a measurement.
{"formula": "YZnSn2", "space_group": "P4/nmm", "property": "dilute substitutional solute", "of": {"solute": "Nb"}, "method": {"name": "r²SCAN supercell, relaxed in a fixed cell and corrected for its strain", "program": "dft", "known_error": "In pure non-magnetic metals, plain r²SCAN missed 22 measured heats of solution by 0.13 eV on average and up to 0.5, 32 changes of volume by 0.6 Å³ and up to 3.8, with transition metals' the worst, and 18 bindings with a vacancy by 0.07 eV and up to 0.2, and all three heats at saturation were 0.3 to 0.7 eV too high; no compound was checked."}, "notes": ["One atom of Nb took the place of one of Y or Zn or Sn in a supercell of 48 atoms that repeats every 9.7 Å, and the atoms were relaxed in the fixed cell. Each of four unlike sites was calculated.", "An element's sites are numbered in the order in which the structure lists them.", "The values leave out spin–orbit coupling.", "The remaining notes are on the crystal's structure and ground state.", "r²SCAN puts grey tin, the reference for Sn, about 0.1 eV per atom too far below white tin, the metal (against the real difference in Mehl et al., arXiv:2010.07168). So a metal's formation energy can be about 0.1 eV too high for each Sn atom, as our fit to measured intermetallics also finds, with a wide scatter. That changes its energy above the hull only where elemental Sn is a competing phase."], "values": {"replaces": "Y", "heat_of_solution_from_its_element_eV": 0.27, "chemical_potential_of_the_replaced_atom_for_that_heat_from_its_element_eV": -1.97, "heat_of_solution_at_saturation_eV": 0.76, "change_of_volume_Å3_per_solute_atom": -17.1}, "structure": {"origin_choice": 2, "cell": {"a": 4.334, "c": 9.9}, "sites": [["Y", "2c", 0.25, 0.25, 0.2497], ["Zn", "2a", 0.75, 0.25, 0], ["Sn", "2b", 0.75, 0.25, 0.5], ["Sn", "2c", 0.25, 0.25, 0.8224]], "relaxed_in": "r²SCAN", "starting_structure": "a calculated one from the Materials Project"}, "ground_state": {"method": "r²SCAN", "program": "dft", "energy_above_hull_meV_per_atom": 32, "magnetic_order": "none"}, "notes_on_the_results": {"notes": ["Its heat of solution on Y is 0.27 eV, counted from bcc Nb (space group Im-3m). By these energies the host lies above a mixture of other phases, and so can't grow in equilibrium. The conditions that those would set stand in for its growth, and of them the one that favours the solute most is taken, with a chemical potential, counted from the element at 0 K, of −1.97 eV for Y, in equilibrium with elemental Sn, solid YZnSn from the Materials Project and solid Y₂Zn₁₇ from the Materials Project. The heat would be 0.51 eV on Zn, 0.98 eV on Sn2 and 1.91 eV on Sn1, in the growth that favours each. So those differences needn't be site preferences. The Nb prefers the site of Y to that of Zn by 0.29 eV where the host is grown poorest in Y, and the site of Y to that of Zn by 0.19 eV where it is poorest in Zn or Sn. At saturation the heat on Y is 0.76 eV, with chemical potentials, counted from the elements at 0 K, of −0.46 eV for Nb and −1.94 eV for Y, in equilibrium with elemental Sn, solid YZnSn from the Materials Project, solid NbZn₃ from the Materials Project and solid YNb₆Sn₆. The higher the heat at saturation, the less dissolves. The host lies 32 meV per atom above its competing phases of other formulas, and is taken as level with them for the chemical potentials, which is a convention: setting them by the host and some of those phases could move a heat by many times that much.", "With the Nb on Y, relaxing moves the nearest atoms: 8 Sn by 0.03 to 0.20 Å inwards; 4 Zn by 0.10 Å inwards on average. The Nb ends 0.17 Å off the site, and as nearest neighbours has 8 Sn at 2.98 to 3.14 Å and 4 Zn at 3.30 to 3.34 Å. By the cell's stress and the host's bulk modulus, each atom of Nb would shrink the crystal by 17.1 Å³, or 74% of a mean atom's volume. For the fixed cell's strain, 0.04 eV has been taken off its energy there. For a large misfit, larger cells changed the heats by up to 0.2 eV in our three tests, and may change them by more. One Y lies 8.4 Å away, about as far as the supercell reaches, yet its bond to one Zn, which is 5.4 Å from the defect, goes from 3.30 to 3.46 Å. So the distortion may be that of the defect and its copies together, and a lone one's may differ. The Nb has next to no moment.", "On Zn the Nb would change the volume by +9.3 Å³, has next to no moment, and has 4 Sn at 2.79 to 2.86 Å, 4 Zn at 2.89 to 2.95 Å and 4 Y at 3.28 to 3.37 Å. On Sn2 it would change the volume by −1.3 Å³, ends 1.20 Å off the site, has next to no moment, and has 4 Sn at 2.96 to 3.00 Å, 4 Zn at 3.05 to 3.08 Å and 4 Y at 3.19 to 3.23 Å.", "With the Nb on Sn1, a check fails. One Zn lies 8.5 Å away, about as far as the supercell reaches, yet its bond to one Zn, which is 6.6 Å from the defect, goes from 3.07 to 3.40 Å. So the distortion may be that of the defect and its copies together, and a lone one's may differ. That bears only on a much dearer site's figure.", "No site between the atoms was calculated. Each cell was relaxed again after the Nb had been pushed 0.3 Å off its place, so that no symmetry could hold it. That gained no more than 0.02 eV. A lower form may still have been missed. Zero-point motion and the entropy of vibrations are left out."]}, "run_times": {"this_property": ["Choice of a supercell: 2 s on 16 vCPUs (AMD EPYC).", "r²SCAN single point, 15 runs: from 23 s (8 atoms, 864 k-points) to 8.2 min (48 atoms, 144 k-points, spin-polarised) on 16 vCPUs, summing to 39 min.", "r²SCAN relaxation in a fixed cell, 13 runs (48 atoms, 18 k-points): from 51 s (5 steps) to 6.0 min (spin-polarised, 7 steps) on 16 vCPUs, summing to 23 min.", "Together these used 17 vCPU-hours.", "Its runs, timed or not, include those on the perfect crystal, but not any shared ones behind its elements' energies and its competing phases."]}}